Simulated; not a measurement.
{"formula": "NpOCl", "space_group": "R-3m", "property": "Mössbauer parameters", "of": {"nucleus": "237Np"}, "method": {"name": "r²SCAN+rVV10", "program": "dft", "known_error": "In our tests its isomer shifts missed 6 measured ones by 6 mm/s on average, of a range of 92."}, "notes": ["The parameters are for atoms at rest. They are calculated with harder PAW data than usual. Velocities are for the γ ray of 59.54 keV. The coupling is eQVzz, for the ground level's tabulated quadrupole moment Q of +3886 mb (Stone, IAEA, INDC(NDS)-0833, 2021).", "The isomer shift is against NpAl₂, from the density at the nucleus by a straight line that is fitted to the measured shifts of 6 sites. So few sites, of which only one is in a metal, make the known error itself unsure. The one of Np(VI) was missed by 16 mm/s when it was left out of the fit. We haven't compared this nucleus's calculated couplings with measured ones.", "Spin–orbit coupling is left out, which can move the gradients at and beside Np. In our tests it moved some heavy elements' by next to nothing, and Bi's in Bi₂Se₃ by over half.", "The gradients are those of the magnetic state, whose order, uneven filling of the orbitals or slight distortion can give a site a gradient or an asymmetry that the structure's symmetry forbids.", "The remaining notes are on the crystal's structure and ground state.", "A partly filled 5f shell has several states in r²SCAN, and a calculation can end in one that is up to 0.1 eV per atom above the lowest, with another gap and another ranking of the magnetic orders.", "The ground state's moments on neptunium are the spins alone, without the orbital moments that spin–orbit coupling brings. The real moments on neptunium, and their order, may be quite different, or they may vanish.", "r²SCAN puts the filled 5f levels of neptunium too high and the empty ones too low, so the real gap may be much wider than r²SCAN's, as it was by 1.5 to 2 eV in our tests of three dioxides.", "With spin–orbit coupling a gap in r²SCAN+rVV10 is usually too narrow, so it needn't be nearer the real one than the gap without.", "r²SCAN+rVV10 can choose the wrong magnetic order, or give one to a crystal that really has none."], "caution": "The crystal's structure or ground state is in some doubt; see the notes after the results.", "structure": {"cell": {"a": 3.939, "c": 28.328}, "sites": [["Np", "6c", 0, 0, 0.2196], ["O", "6c", 0, 0, 0.1359], ["Cl", "6c", 0, 0, 0.3842]], "relaxed_in": "r²SCAN+rVV10", "starting_structure": "a calculated one from the Open Quantum Materials Database"}, "values": {"sites": {"Np": {"isomer_shift_mm_per_s": 24, "quadrupole_coupling_mm_per_s": null}}}, "ground_state": {"method": "r²SCAN+rVV10", "program": "dft", "energy_above_hull_meV_per_atom": 100, "magnetic_order": "antiferromagnetic"}, "notes_on_the_results": {"notes": ["At Np the calculation gives a quadrupole coupling eQVzz of −12.57 mm/s, from Vzz = −6.42 at right angles to c and η = 0.76, with Vzz in 10²¹ V/m².", "No quadrupole coupling is given as a value, since the f shell may be partly filled, and this calculation can't be relied on for which of its orbitals are filled.", "No hyperfine field is given, since at Np it usually comes mostly from the 5f electrons' orbital moment, which needs spin–orbit coupling.", "The remaining notes are on the crystal's structure and ground state.", "The crystal lies 100 meV per atom above another structure of this formula, one built by analogy with a form of PuOCl, in space group P4/nmm.", "In its magnetic order, a distortion strains the crystal by up to 0.6% and shifts atoms by up to 0.04 Å, which is averaged out in the structure that is given."]}, "run_times": {"this_property": ["r²SCAN+rVV10 single point with electric field gradients (12 atoms, 160 k-points, spin-polarised, 800 eV cutoff): 5.4 min on 16 vCPUs (Intel Xeon)."]}}